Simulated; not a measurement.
{"formula": "Y4AsS2", "space_group": "C2/m", "property": "plasma frequency and Fermi velocity", "method": {"name": "r²SCAN", "program": "The DFT code and BoltzTraP2 26.3.1", "known_error": "In our tests on 28 metals, its plasma frequencies missed the measured ones by 13% in the median and were mostly too high, most of all in the magnets Fe and FeSn, at 1.7 and 2.6 times the measured."}, "notes": ["BoltzTraP2 interpolated the bands from 2576 irreducible k-points. The sums over the Fermi surface are at 300 K, without spin–orbit coupling. The plasma frequency is Drude's, unscreened. All electrons are taken to have one mean free path λ, which isn't calculated. Correlations that make electrons heavier are left out."], "structure": {"cell": {"a": 14.789, "b": 3.927, "c": 6.675, "beta": 116.34}, "sites": [["Y", "4i", 0.1255, 0, 0.4595], ["Y", "4i", 0.3713, 0, 0.0339], ["As", "2a", 0, 0, 0], ["S", "4i", 0.2575, 0, 0.2621]], "relaxed_in": "r²SCAN", "starting_structure": "a calculated one from the Alexandria database"}, "values": {"plasma_frequency_eV": 2.27, "rms_fermi_velocity_1e5_m_per_s": 3.31, "resistivity_times_mean_free_path_1e-16_ohm_m2": 33.5, "lowest_plasma_frequency_eV": 2.11, "highest_plasma_frequency_eV": 2.38, "resistivity_times_mean_free_path_along_best_axis_1e-16_ohm_m2": 29.0, "resistivity_times_mean_free_path_along_worst_axis_1e-16_ohm_m2": 40.3}, "ground_state": {"method": "r²SCAN", "program": "dft", "energy_above_hull_meV_per_atom": 111, "magnetic_order": "none"}, "notes_on_the_results": {"notes": ["The plasma frequency is 2.38 eV at 27° from [101], 2.31 at 18° from [10−1] and 2.11 along b, with a root mean square of 2.27. On their own k-mesh, these sums have 0.45 states per eV and atom at the Fermi level.", "The resistivity times λ is 29.0 × 10⁻¹⁶ Ω m² at 8° from the normal to the bc plane, 33.1 at 8° from c and 40.3 along b, with a harmonic mean of 33.5."]}, "run_times": {"this_property": ["r²SCAN single point with band energies, 7 runs (7 atoms, 240 k-points): from 6 s (bands at 121 k-points) to 31 s (bands at 2,576 k-points) on 16 vCPUs, summing to 1.7 min.", "BoltzTraP2, band interpolation and Boltzmann transport, 4 runs (7 atoms): from 2 s (3 bands, 121 irreducible k-points) to 26 s (4 bands, 2,576 irreducible k-points) on 4 vCPUs (Intel Xeon), summing to 35 s.", "Together these used 30 vCPU-minutes."]}}